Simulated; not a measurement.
{"formula": "InCl3", "space_group": "C2/m", "property": "orbital make-up of the electronic states", "method": {"name": "r²SCAN+rVV10, with Löwdin's projections of the states", "program": "our DFT code", "known_error": "In our tests on 61 crystals, our DFT code and VASP agreed within 0.05 eV on a centre and 1 point on a share nine times in ten, but another choice of orbitals often changes a share by 10 to 60% of itself, and typically moves a centre by 0.1 eV, or by 0.3 for an early metal's d and 0.7 for a metal's p."}, "notes": ["Our DFT code projects the states on free atoms' orbitals, made orthogonal by Löwdin's method, and our own script averages over energy, so counts and shares are approximate.", "A shell's centre is the mean energy of the middle 80% of its filled states, over all its element's atoms, and its marks are the means around their 10% and 90% points. Its count includes its share of the bonds, so a formally empty shell has one too.", "Energies are from the valence-band top, and states are counted down to −17 eV. A shell may have gaps between its marks, so its centre is a mean and needn't be a level. Weight in a distant band can pull a mark far out, and the centre too.", "The shares of the highest filled and the lowest empty state are means over any states that are degenerate with them. Those within 0.3 eV can differ, since a flatter band nearby can outweigh that state.", "The rest of the states lies in shells that aren't named, such as most elements' outer s, or in no orbital, as between the atoms.", "These states are calculated without spin–orbit coupling, which would split In 5p.", "The remaining notes are on the crystal's structure and ground state.", "The gap of a halide in r²SCAN+rVV10 is typically 25 to 35% too narrow, by our tests."], "values": {"filled_shells": {"In 5s": {"electrons_per_atom": 0.8, "centre_eV": -5.63, "lower_mark_eV": -14.3, "upper_mark_eV": -4.0}, "In 5p": {"electrons_per_atom": 1.4, "centre_eV": null, "lower_mark_eV": null, "upper_mark_eV": -1.7}, "Cl 3p": {"electrons_per_atom": 5.4, "centre_eV": -1.27, "lower_mark_eV": -3.4, "upper_mark_eV": -0.2}}, "shares_within_0.3_eV_of_the_valence_band_top_percent": {"Cl 3p": 99, "the rest": 1}, "shares_within_0.3_eV_of_the_conduction_band_bottom_percent": {"In 5s": 56, "Cl 3p": 32, "In 5p": 1, "the rest": 11}, "shares_of_the_highest_filled_state_percent": {"Cl 3p": 99, "the rest": 1}, "shares_of_the_lowest_empty_state_percent": {"In 5s": 59, "Cl 3p": 30, "the rest": 12}}, "structure": {"cell": {"a": 6.413, "b": 11.092, "c": 6.277, "beta": 109.52}, "sites": [["In", "4g", 0, 0.1664, 0], ["Cl", "4i", 0.2269, 0, 0.2457], ["Cl", "8j", 0.2458, 0.1751, 0.758]], "relaxed_in": "r²SCAN+rVV10", "starting_structure": "a calculated one from the Materials Cloud three-dimensional crystals database, as copied in the data set Massive Atomic Diversity"}, "ground_state": {"method": "r²SCAN+rVV10", "program": "our DFT code", "energy_above_hull_meV_per_atom": 0, "magnetic_order": "none"}, "notes_on_the_results": {"notes": ["Part of In 5p lies far down, among the s bands, which pull its lower mark down to −14.2 eV, and can pull its centre too, which comes out at −6.81 eV, so neither is given as a value."]}, "run_times": {"this_property": ["Our DFT code, r²SCAN+rVV10 single point with density of states (8 atoms, 5×5×5 k-mesh, 1,210-point k-mesh for the density of states): 17 s on 16 vCPUs (AMD EPYC)."]}}